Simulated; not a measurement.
{"guest": "O", "face": "Rh(211)", "about": "O on the face and between the atoms under it. That bears on whether it gathers at the face of a growing film of Rh, or is buried in it. The face was cut from the crystal with a = 3.81 Å. It has (111) terraces three atoms wide, between (100) steps. In r²SCAN+rVV10 a thinner clean slab has a lower magnetic state, which isn't used.", "coverage": "4 O atoms in the cell, or 5.6 on each nm². One goes under the face while the others stay on their sites.", "method": "Plane-wave PAW DFT in VASP 6.6.1, with its usual datasets at 450 eV. rev-vdW-DF2 made the structures, from the proposals of the learned potential PET-MAD. RPBE, BEEF-vdW and r²SCAN+rVV10 are single points on those, with all lengths scaled to each one's own lattice. The face is an ideal one, in a small cell with no other defect, and energies are electronic unless they say otherwise. The slab is Rh56, 10.0 Å thick with its lowest 16 atoms held, in a cell of 0.71 nm² by 23.6 Å. Its k-mesh is 3×3 for structures and 4×4 shifted for energies, which are extrapolated from a Gaussian smearing of 0.2 eV, and have a dipole correction. The slab's runs have no spin, and each state was tested for a magnet from one start in rev-vdW-DF2. Against rev-vdW-DF2's, lengths are +1.2% in RPBE, +1.2% in BEEF-vdW, -0.3% in r²SCAN+rVV10. A depth is measured from the surface that a ball of radius 4 Å traces as it rolls over the film's nuclei. An atom is on the face where that is negative, shallow down to 2.15 Å, and deep from there to 4.3 Å.", "search": "PET-MAD relaxed 64 layers on the lone atom's sites, and DFT 3 of them. The layer is the lowest whose atoms all stay apart and on the face. The atom that goes under is PET-MAD's most weakly bound, among those whose removal moves no other by over 0.9 Å, if there are any. PET-MAD relaxed 480 starts of that atom, on the face and under it, and found 107 minima that leave the other atoms on their sites. DFT relaxed the lowest few of each zone, and also started in up to three shallow holes where PET-MAD has no minimum. A zone's state is the lowest that ended there. Any structure in which whole planes of the film had slid was set aside, even if lower, since these values are for the unfaulted film. PET-MAD then tried 96 bands between near minima, and 48 pushes of the atom. A top is the highest saddle that DFT converged on the lowest route that was found between two states, and was followed down on both sides. A route may begin at any site on the face whose depth is less than −0.8 Å, since moves along the face are taken to be easier. A lower state or route may exist, and a hop this near the face needn't have the bulk's barrier. Last, as a test, each buried state with a film atom over 0.6 Å off its clean site was shaken at random, by about 0.08 Å an atom, and relaxed again. One such shake can miss an unstable state.", "known_errors": ["Our check against measurements, mostly quoted ones, had only lone atoms in pure metals, with no halogen and only two on a lattice site. It added the interstitials' zero-point energies. For the deepest H's energy against the enthalpy of solution in the bulk, in 14 cases (H), rev-vdW-DF2 was off by a mean 0.11 eV (24% of their mean size), and by 21% in the changes between them, which met our mark. The first figure is 42% in RPBE, 52% in BEEF-vdW and 23% in r²SCAN+rVV10. For the face's state against the deepest, beside the enthalpy of segregation, in 15 cases (C, S, Si and H), rev-vdW-DF2 was off by a mean 0.29 eV (23% of their mean size), and by 56% in the changes between them, which missed our mark. The first figure is 25% in RPBE, 25% in BEEF-vdW and 30% in r²SCAN+rVV10. Those on a lattice site were off by 0.70 eV (50%) and 0.75 eV (79%), against measurements that we had marked beforehand as weak.", "For the barriers against measured ones, most of which are of diffusion in the bulk and were set beside the inner hop's, in 15 cases (C, H, N and O), rev-vdW-DF2 was off by a mean 0.24 eV (18% of their mean size), and by 34% in the changes between them, which missed our mark. The first figure is 17% in RPBE, 19% in BEEF-vdW and 19% in r²SCAN+rVV10.", "In random samples, the differences between a case's states and tops moved by a mean 0.01 eV (1% of their mean size) and at most 0.10 eV, in 174 cases, with two more k-points each way in rev-vdW-DF2. Lone atoms' formation energies then moved by a mean 0.01 eV (1% of their mean size) and at most 0.14 eV, in 171 cases. The Bader charges' grid wasn't tested.", "Our DFT code, a second code with its own datasets, differed on the energies between states and tops by a mean 0.02 eV (1% of their mean size) and at most 0.14 eV, in 122 cases, and in r²SCAN+rVV10 by a mean 0.02 eV (1% of their mean size) and at most 0.15 eV, in 122 cases. It didn't repeat the formation energies.", "On lattice sites, a larger slab moved those differences in rev-vdW-DF2 by a mean 0.11 eV (13% of their mean size) and at most 0.53 eV, in 18 cases, and the formation energies by a mean 0.09 eV (5% of their mean size) and at most 0.59 eV, in 20 cases.", "Between the atoms, a larger slab moved those differences in rev-vdW-DF2 by a mean 0.08 eV (4% of their mean size) and at most 0.37 eV, in 9 cases, and the formation energies by a mean 0.05 eV (4% of their mean size) and at most 0.20 eV, in 9 cases.", "With three times the starts, on the same potential, 1 of 119 states and 1 of 15 tops were new or over 0.05 eV lower."], "states": {"on the face": {"mean_formation_energy_eV": {"from": "H2O less H2, in the gas", "rev-vdW-DF2": 0.26, "RPBE": 0.67, "BEEF-vdW": 0.47, "r²SCAN+rVV10": 0.26, "range": "0.41 eV, 99% of their mean size", "signs": "agree"}, "in_rev-vdW-DF2": {"depth_Å": -1.23, "height_over_the_clean_face's_outermost_atoms_Å": 0.39, "nearest_neighbours_Å": {"Rh": [1.94, 2.0, 2.17]}, "nearest_other_guest_Å": 3.73, "bader_charge_e": -0.78, "largest_move_of_a_film_atom_Å": 0.26, "strain_energy_of_the_film_without_its_guests_on_the_structures_mesh_eV": 0.79, "wavenumbers_cm-1": "234 359 482", "it_and_its_neighbours_Å": "O 0.00 0.00 0.39; Rh -0.47 1.86 0.17; Rh -1.96 -0.32 0.14; Rh 1.27 0.38 -1.33; O -3.71 -0.73 0.88; O 3.12 3.82 0.39; O -0.56 3.64 1.01"}}, "shallow": {"energy_over_that_on_the_face_eV": {"rev-vdW-DF2": 1.99, "RPBE": 1.97, "BEEF-vdW": 1.91, "r²SCAN+rVV10": 1.98, "range": "0.08 eV, 4% of their mean size", "signs": "agree"}, "in_rev-vdW-DF2": {"depth_Å": 1.65, "height_over_the_clean_face's_outermost_atoms_Å": -2.56, "nearest_neighbours_Å": {"Rh": [1.96, 1.96, 1.96, 1.98]}, "nearest_other_guest_Å": 3.88, "bader_charge_e": -0.81, "largest_move_of_a_film_atom_Å": 0.73, "strain_energy_of_the_film_without_its_guests_on_the_structures_mesh_eV": 2.09, "wavenumbers_cm-1": "494 534 588", "it_and_its_neighbours_Å": "O 0.00 0.00 -2.56; Rh 1.48 -1.22 -2.96; Rh -0.60 0.21 -0.71; Rh 0.53 1.44 -3.78; Rh -1.31 -0.83 -3.80; O -2.04 3.71 1.07; O -1.78 0.03 0.89; O 3.16 -0.87 1.01"}}, "deep": {"energy_over_that_on_the_face_eV": {"rev-vdW-DF2": 2.81, "RPBE": 2.75, "BEEF-vdW": 2.66, "r²SCAN+rVV10": 2.77, "range": "0.15 eV, 5% of their mean size", "signs": "agree"}, "in_rev-vdW-DF2": {"depth_Å": 2.45, "height_over_the_clean_face's_outermost_atoms_Å": -2.95, "nearest_neighbours_Å": {"Rh": [1.91, 1.92, 1.92, 1.93]}, "nearest_other_guest_Å": 4.19, "bader_charge_e": -0.81, "largest_move_of_a_film_atom_Å": 0.4, "strain_energy_of_the_film_without_its_guests_on_the_structures_mesh_eV": 2.39, "wavenumbers_cm-1": "563 586 612", "it_and_its_neighbours_Å": "O 0.00 0.00 -2.95; Rh 1.47 0.81 -2.03; Rh 0.47 -0.36 -4.77; Rh -0.52 -1.58 -1.98; Rh -1.48 1.24 -2.95; O 0.51 1.30 1.00; O 0.55 -2.50 0.50; O -3.14 -2.77 1.11"}}}, "barriers": {"rates": "By transition-state theory for one atom, at kT/h over the highest in free energy of the top and the two states, with no tunnelling or count of equivalent paths. Only that atom vibrates, harmonically and as in rev-vdW-DF2, with modes under 50 cm⁻¹ raised to that. At a top it has the two modes across its own motion.", "°C": [200, 300, 400], "from the face to the shallow state": {"route": "PET-MAD's route has 2 saddles, of which DFT tried the highest 2. DFT tried the tops of 2 routes.", "inward": {"barrier_eV": {"rev-vdW-DF2": 2.44, "RPBE": 2.38, "BEEF-vdW": 2.29, "r²SCAN+rVV10": 2.46, "range": "0.17 eV, 7% of their mean size"}, "rev-vdW-DF2_zero_point_change_to_the_top_eV": 0.0, "rev-vdW-DF2_prefactor_at_300_°C_per_s": "4.3e+12", "log10_rate_constant_per_s": {"rev-vdW-DF2": [-13.3, -8.8, -5.6], "RPBE": [-12.7, -8.3, -5.2], "BEEF-vdW": [-11.8, -7.5, -4.5], "r²SCAN+rVV10": [-13.6, -9.0, -5.8], "range": [1.8, 1.5, 1.3]}}, "outward": {"barrier_eV": {"rev-vdW-DF2": 0.45, "RPBE": 0.41, "BEEF-vdW": 0.38, "r²SCAN+rVV10": 0.48, "range": "0.10 eV, 23% of their mean size"}, "rev-vdW-DF2_zero_point_change_to_the_top_eV": -0.04, "rev-vdW-DF2_prefactor_at_300_°C_per_s": "9.3e+12", "log10_rate_constant_per_s": {"rev-vdW-DF2": [8.5, 9.3, 9.9], "RPBE": [8.9, 9.7, 10.2], "BEEF-vdW": [9.2, 9.9, 10.4], "r²SCAN+rVV10": [8.2, 9.0, 9.7], "range": [1.0, 0.9, 0.7]}}, "top_in_rev-vdW-DF2": {"depth_Å": 1.26, "height_over_the_clean_face's_outermost_atoms_Å": -2.15, "nearest_neighbours_Å": {"Rh": [1.95, 1.99, 2.01]}, "nearest_other_guest_Å": 3.91, "bader_charge_e": -0.85, "largest_move_of_a_film_atom_Å": 0.99, "strain_energy_of_the_film_without_its_guests_on_the_structures_mesh_eV": 2.21, "wavenumbers_cm-1": "438 597", "it_and_its_neighbours_Å": "O 0.00 0.00 -2.15; Rh -1.05 -0.03 -0.51; Rh 1.13 -1.40 -3.01; Rh 0.23 1.17 -3.76; O -2.34 3.57 1.09; O -2.25 -0.16 1.05; O 2.78 -1.00 0.95"}, "minima_on_its_two_sides_in_rev-vdW-DF2": {"outer": {"is": "shallow", "depth_Å": 0.76, "eV_against_the_top_on_the_structures_mesh": -0.39}, "inner": {"is": "shallow", "depth_Å": 1.65, "eV_against_the_top_on_the_structures_mesh": -0.44}}}, "from the shallow state to the deep state": {"route": "PET-MAD's route has 3 saddles, of which DFT tried the highest 2. DFT tried the tops of 2 routes.", "inward": {"barrier_eV": {"rev-vdW-DF2": 1.97, "RPBE": 1.81, "BEEF-vdW": 1.74, "r²SCAN+rVV10": 1.99, "range": "0.25 eV, 13% of their mean size"}, "rev-vdW-DF2_zero_point_change_to_the_top_eV": -0.03, "rev-vdW-DF2_prefactor_at_300_°C_per_s": "8.6e+12", "log10_rate_constant_per_s": {"rev-vdW-DF2": [-7.7, -4.1, -1.5], "RPBE": [-6.1, -2.8, -0.4], "BEEF-vdW": [-5.4, -2.1, 0.1], "r²SCAN+rVV10": [-8.0, -4.3, -1.7], "range": [2.6, 2.2, 1.8]}}, "outward": {"barrier_eV": {"rev-vdW-DF2": 1.14, "RPBE": 1.04, "BEEF-vdW": 1.0, "r²SCAN+rVV10": 1.19, "range": "0.19 eV, 17% of their mean size"}, "rev-vdW-DF2_zero_point_change_to_the_top_eV": -0.04, "rev-vdW-DF2_prefactor_at_300_°C_per_s": "9.7e+12", "log10_rate_constant_per_s": {"rev-vdW-DF2": [1.2, 3.3, 4.8], "RPBE": [2.2, 4.2, 5.5], "BEEF-vdW": [2.7, 4.6, 5.8], "r²SCAN+rVV10": [0.7, 2.9, 4.4], "range": [2.0, 1.7, 1.4]}}, "top_in_rev-vdW-DF2": {"depth_Å": 2.57, "height_over_the_clean_face's_outermost_atoms_Å": -2.83, "nearest_neighbours_Å": {"Rh": [1.88, 1.94, 1.96]}, "nearest_other_guest_Å": 3.89, "bader_charge_e": -0.83, "largest_move_of_a_film_atom_Å": 0.84, "strain_energy_of_the_film_without_its_guests_on_the_structures_mesh_eV": 3.31, "wavenumbers_cm-1": "470 672", "it_and_its_neighbours_Å": "O 0.00 0.00 -2.83; Rh -1.10 -0.84 -1.56; Rh 0.18 0.44 -4.72; Rh 1.13 1.47 -2.20; O 0.23 2.02 0.98; O 0.28 -1.80 0.60; O -3.52 -2.19 1.15"}, "minima_on_its_two_sides_in_rev-vdW-DF2": {"outer": {"is": "deep", "depth_Å": 2.15, "eV_against_the_top_on_the_structures_mesh": -0.33}, "inner": {"is": "deep", "depth_Å": 2.45, "eV_against_the_top_on_the_structures_mesh": -1.12}}}}, "doubts": ["Some of these results are doubtful; see the notes after them."], "notes_on_the_results": {"doubts": ["The deep state has a close rival in its zone, which is 0.02 eV lower in rev-vdW-DF2 on the structures' mesh."]}, "run_times": ["rev-vdW-DF2 single points on a crystal at several volumes in VASP (1 atoms): 361 s on 16 vCPUs (AMD EPYC).", "RPBE single points on a crystal at several volumes in VASP (1 atoms): 28 s on 16 vCPUs (Intel Xeon).", "BEEF-vdW single points on a crystal at several volumes in VASP (1 atoms): 242 s on 16 vCPUs (Intel Xeon).", "r²SCAN+rVV10 single points on a crystal at several volumes in VASP (1 atoms): 82 s on 16 vCPUs (AMD EPYC).", "a search with the learned potential PET-MAD, 9 runs (56 to 60 atoms): 20 to 5,154 s each on 16 vCPUs (AMD EPYC, Intel Xeon).", "rev-vdW-DF2 relaxation of a slab in VASP, with the learned potential PET-MAD choosing the steps, 22 runs (56 to 60 atoms): 992 to 4,190 s each on 16 vCPUs (AMD EPYC, Intel Xeon).", "rev-vdW-DF2 single point on a slab in VASP, with Bader's charges by critic2, 11 runs (56 to 60 atoms): 820 to 2,394 s each on 16 vCPUs (AMD EPYC, Intel Xeon).", "RPBE, BEEF-vdW and r²SCAN+rVV10 single points on a slab in VASP, 6 runs (56 to 60 atoms): 3,254 to 8,321 s each on 16 vCPUs (AMD EPYC, Intel Xeon).", "rev-vdW-DF2 test for spin in VASP (56 atoms): 4,342 s on 16 vCPUs (AMD EPYC).", "rev-vdW-DF2 test for spin, force constants of a guest, and single point without it in VASP, 5 runs (60 atoms): 4,518 to 6,495 s each on 16 vCPUs (AMD EPYC, Intel Xeon).", "rev-vdW-DF2 search for a saddle in VASP, with the learned potential PET-MAD choosing the steps, 6 runs (60 atoms): 3,016 to 5,159 s each on 16 vCPUs (AMD EPYC, Intel Xeon).", "rev-vdW-DF2 relaxations from a saddle's two sides in VASP, with the learned potential PET-MAD choosing the steps, 2 runs (60 atoms): 4,599 to 4,631 s each on 16 vCPUs (Intel Xeon).", "rev-vdW-DF2 relaxation of a molecule, and its single points in four functionals, in VASP, 2 runs (2 to 3 atoms): 132 to 209 s each on 16 vCPUs (AMD EPYC)."]}